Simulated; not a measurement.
{"formula": "ZrRu4Al3", "space_group": "P4/mmm", "property": "electron–phonon coupling and superconductivity", "method": {"name": "Harmonic phonons and their coupling to the electrons by linear response in r²SCAN, without spin–orbit coupling, and then the isotropic Eliashberg equations, with an assumed μ* of 0.13, the conventional value (arXiv:cond-mat/9604124), which we take at the phonons' root mean square energy", "program": "dft", "known_error": "In our tests on 39 superconductors it gave 0.3 to 5.5 times the measured transition temperature, and typically 1.3 times, on 20 its λ was typically 1.5 times the value inferred from experiment, and a few metals that hardly superconduct, or don't, got transitions of up to 12 K."}, "notes": ["The mesh of phonons stands for a supercell 12 Å wide. The electrons' smearing of 0.4 eV, with which the phonons were calculated, can hide a weak charge-density wave. For the sums over the Fermi surface, the phonons and their coupling were interpolated onto a much denser mesh.", "The anisotropic transition temperature is from equations that let the gap vary over the Fermi surface, and follow the density of states away from the Fermi level.", "A transition temperature of zero means that none was found down to 0.1 K."], "caution": "Some of these results are doubtful; see the notes after them.", "values": {"electron_phonon_coupling_lambda": 0.34, "lambda_by_the_element_that_moves": {"Zr": 0.04, "Ru": 0.23, "Al": 0.07}, "three_lowest_branches_share_of_lambda_percent": 29, "most_strongly_coupled_share_of_the_zone_that_gives_half_of_lambda_percent": 38, "superconducting_temperature_K": 0.0, "superconducting_temperature_at_other_mu_star_K": {"0.10": 0.3, "0.16": 0}, "superconducting_temperature_anisotropic_K": 0.12, "sommerfeld_coefficient_with_phonon_enhancement_mJ_per_K2_per_mol_of_formula_units": 19, "states_of_both_spins_at_fermi_level_per_eV_per_atom": 0.76, "plasma_energy_eV": 5.1, "root_mean_square_fermi_speed_1e6_m_per_s": 0.43, "coupling_weighted_logarithmic_mean_phonon_energy_meV": 20, "coupling_weighted_root_mean_square_phonon_energy_meV": 23, "lambda_times_mean_square_phonon_energy_meV2": 170, "phonon_energy_below_which_half_of_lambda_lies_meV": 19, "highest_phonon_energy_meV": 44}, "structure": {"cell": {"a": 4.322, "c": 6.128}, "sites": [["Zr", "1a", 0, 0, 0], ["Ru", "4i", 0, 0.5, 0.263], ["Al", "1b", 0, 0, 0.5], ["Al", "1c", 0.5, 0.5, 0], ["Al", "1d", 0.5, 0.5, 0.5]], "relaxed_in": "r²SCAN", "starting_structure": "a calculated one from the Alexandria database"}, "ground_state": {"method": "r²SCAN", "program": "dft", "energy_above_hull_meV_per_atom": 0, "magnetic_order": "none"}, "notes_on_the_results": {"notes": ["With an eighth of the points on the mesh for the Fermi surface, λ comes out within 1%. The full mesh's density of states is within 3% of the converged one. The phonons' own mesh wasn't refined. At q = (0.5, 0, 0), q = (0.5, 0, 0.5), q = (0.5, 0.5, 0) and q = (0.5, 0.5, 0.5) in the reciprocal axes of the cell that is given, where a distortion would double the primitive cell, the phonons are merely interpolated, so an instability there could be missed."]}, "run_times": {"this_property": ["r²SCAN single point, 2 runs (8 atoms): 11 s (72 k-points) and 18 s (768 k-points) on 4 vCPUs (Intel Xeon).", "r²SCAN relaxation (8 atoms, 360 k-points, 4 steps): 14 s on 4 vCPUs (Intel Xeon).", "r²SCAN DFPT electron–phonon coupling with its ground state, Boltzmann resistivity and Eliashberg equations (8 atoms, 486 k-points, 18-point q-mesh, 9,216-point fine k- and q-mesh): 16 min on 60 vCPUs (Intel Xeon).", "Together these used 17 vCPU-hours."]}}